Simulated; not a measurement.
{"subject": "4H-SiC with Sb on 2.08% of the Si sites (1.0×10²¹ cm⁻³)", "series": ["Dopants on 2.08% of the Si sites of 4H-SiC (1.0×10²¹ cm⁻³)", "Sb on Si in 4H-SiC"], "host": {"name": "4H-SiC", "space_group": "P6_3mc", "conventional_vectors_ang": {"a": [1.539, -2.665, 0.0], "b": [-3.078, 0.0, 0.0], "c": [0.0, 0.0, -10.077]}, "about": "Its lattice was relaxed beforehand in our DFT code, with r²SCAN.", "conduction_edge_at": "M", "valence_edge_at": "Γ"}, "cell": {"about": "One neutral dopant in a periodic cell with the undoped lattice, so the dopants form an ordered array, all of them substitutional, with no pairs, clusters or compensating defects. It doesn't show whether so much can be dissolved, or how much of it would be active in a real sample. In particular, one neutral dopant can't form a negative DX centre by taking another's electron.", "formula": "Si47C48Sb", "nearest_dopants_apart_ang": 10.1, "vectors_ang": [[0.0, 0.0, -10.077], [-9.233, -5.331, 0.0], [-9.233, 5.331, 0.0]]}, "structure": {"method": "r²SCAN in VASP 6.6.1 (our patched build), on a k-mesh of 3×3×3, through Γ, with our own optimiser. PBEsol first relaxed 12 starts with no symmetry in a cell of 72 atoms: the dopant on each of the 2 distinct sites, and on the best one or two, with its neighbours moved out or in, with a bond broken in either of two ways, and shaken. r²SCAN then relaxed the lowest few there, each with the symmetry that it nearly had, and the best once more with no symmetry and a bond stretched. The lowest, and up to three others that might be lower at this concentration, were then relaxed in this cell. A form with less symmetry is taken only if it's lower by about 0.03 eV. In r²SCAN, a dopant whose valence differs from the replaced atom's began with a moment, and unless one is given lost it, or was lower without it. A hybrid's own relaxation, which wasn't run, might trap a carrier that this leaves free.", "site": "Si 2b, beside 4 C (hexagonal)", "point_group": "3m", "keeps_the_site's_symmetry": true, "dopant's_move_ang": 0.0, "bonds_ang": ["C 2.064", "C 2.064", "C 2.064", "C 2.071"], "the_replaced_atom's_bonds_ang": ["C 1.886", "C 1.886", "C 1.886", "C 1.895"], "atoms_near_the_dopant_ang": ["Sb 0.000 0.000 0.000", "C 1.686 0.973 -0.686", "C -1.686 0.973 -0.686", "C 0.000 -1.946 -0.686", "C 0.000 0.000 2.071", "Si -3.135 0.002 0.005", "Si 1.566 -2.716 0.005", "Si -1.566 -2.716 0.005", "Si 1.569 2.714 0.005", "Si -1.569 2.714 0.005", "Si 3.135 0.002 0.005", "Si 1.568 0.905 -2.565", "Si -1.568 0.905 -2.565", "Si 0.000 -1.811 -2.565", "Si 1.573 0.908 2.571", "Si -1.573 0.908 2.571", "Si 0.000 -1.816 2.571", "C 3.072 -1.773 -0.626", "C -3.072 -1.773 -0.626", "C 0.000 3.547 -0.626", "C 1.539 -0.889 -3.135", "C -1.539 -0.889 -3.135", "C 0.000 1.777 -3.135", "C -3.079 0.002 1.898", "C 1.537 -2.667 1.898", "C -1.537 -2.667 1.898", "C 1.541 2.665 1.898", "C -1.541 2.665 1.898", "C 3.079 0.002 1.898"], "other_forms": [{"energy_over_it_eV": 0.01, "site": "Si 2a, beside 4 C (quasi-cubic)", "point_group": "3m", "keeps_the_site's_symmetry": true, "dopant's_move_ang": 0.01, "bonds_ang": ["C 2.061", "C 2.061", "C 2.061", "C 2.063"]}], "notes": ["Another site or form lies close, and the other methods might prefer it."]}, "lattice_strain": {"method": "r²SCAN in VASP 6.6.1 (our patched build): the doped cell's stress, less the undoped cell's and corrected for the plane waves' cutoff and the forces left on its atoms, over the host's stiffness. This is the strain that would free the cell, to first order, averaged over the dopant's orientations. It includes the free carriers' own effect. The bands below are at the undoped lattice, and the gap's further change is the undoped host's under this strain, in r²SCAN.", "known_error": "Against measured lattices, for 17 dopants in Si, Ge, diamond, GaAs, GaSb and two oxides, the median error in the strain over the dopants' density was 0.25 Å³, or 9%, with every sign right, which passed our check. In those oxides, Nb's in SrTiO₃ was 1% too large, and Sn's in In₂O₃ 37% too small. It has no layered host.", "mean_linear_strain_percent": 0.319, "by_axis_percent": {"across c": 0.309, "along c": 0.34}, "linear_strain_over_the_dopants'_density_ang3": 3.17, "gap's_further_change_eV": -0.006}, "bands": {"method": "Each method is a self-consistent run in VASP 6.6.1 (our patched build) on the structure above, with a Gaussian smearing of 0.08 eV and no spin–orbit coupling. Our own script unfolds its orbitals by projecting them on the host's Bloch states. A doped cell's band edge is where most of the weight of the host's edge state has gone, so the dopant's own states may lie in the gap beyond it. Where the dopant splits degenerate states, an edge or valley is the mean of those that fold onto one k-point of the cell. Changes are from the same cell with no dopant, and an edge's own shift is against the mean potential at the cores of the host's atoms beyond the dopant's neighbours. A share on an atom is that of the weight within all the atoms' spheres. Carriers count as free where over half of their orbital (or 35%, if that gives a whole number of them) lies on the host's few states nearest the edge, or nearly all on its nearest dozen, and the edge itself holds some. Two filled orbitals that share one such state evenly count as one. The plane waves reach 430 eV, with the PAW files C_GW, Sb_GW and Si_GW. The undoped host's Fermi surface for that many carriers comes from fine k-meshes of its primitive cell, in the same method, at 0 K, and gives the rigid bands' values. The unfolded band's shift and slope at 2 pairs of k-points then give the values with the dopant, and those with the same carriers in a uniform background in its place. Those points lie away from the array's Bragg planes, on HSE06's surface for the nearest of 0.5, 1, 2 or 3 carriers in the cell. An ordered array also slows an orbital just by mixing in the host's states that it folds nearby, as a random alloy wouldn't. So the slope is divided by that which the same mixture of up to 14 of the nearest would have in the rigid bands. The Fermi level and the edges keep the array's repulsion between those states, except among nearly level ones, whose mean is taken. The optical mass is ne²/ε₀ωp², with ωp unscreened, so a measured plasma edge lies lower by about √ε∞. It has no enhancement by phonons. None of these functionals has the carriers' dynamical screening, which narrows a real doped crystal's gap, and only the hybrid has part of their exchange. The array folds host states near the conduction edge onto each other, and the dopant's self-consistent potential mixes them. The scattering potential is the root-mean-square matrix element between those that first become nearly level, about 0.00 eV from the edge and 1.18 Å⁻¹ apart, times the cell's volume. Where a second band is nearly level at the same wavevector, the mean includes the element with it too, which may be zero by symmetry. In the Born approximation the rate of scattering between them goes as its square. It isn't a mobility, and says nothing of scattering between other states. It's left out where the dopant mixes them strongly with further levels.", "known_error": "The masses missed our check against measured plasma energies: for 10 pairs of host and dopant, HSE06's median error was 32%, and the meta-GGAs' 19 to 34%. In HSE06, Mo in In₂O₃ got no mass, and counts as a miss. P in Ge was within 1%, Sn in In₂O₃ about 10% too light, C in GaAs 45% too heavy, and Nb in SrTiO₃ 65% too light. Two labs' masses for Al in ZnO themselves differ by a factor of 1.8. The rise of the absorption edge, or of the Fermi level over the valence edge, missed our check: for 10 donors in oxides and GaN, HSE06's was always above the measured one, by a median of 0.24 eV, or 82%, and the meta-GGAs' by 0.23 to 0.29 eV. It had the right order in 39 of the 41 pairs of one lab's samples that differ by over 0.05 eV. The gap's narrowing by carriers missed our check: for Si in β-Ga₂O₃ and Zn in GaAs, HSE06 gave only about 12% of that inferred from measurements, and the meta-GGAs about 5%. In our tests on F in ZnO and Al in Si, a cutoff of 620 eV with finer grids moved the meta-GGAs' change of gap, Fermi level and mass by at most 1%. For Al in 54 atoms of Si, a finer k-mesh moved HSE06's by 3%, 1% and under 1%. The array's shape matters. For 147 dopants in two shapes of cell, scaled to one concentration, r²SCAN's change of gap differed by a median of 0.012 eV (28% of it), and for one in ten by over 0.04 eV, or more than its own size. Between two shapes of cell, for 120 donors and acceptors in r²SCAN, the dopant's effect on the Fermi level differed by a median of 0.006 eV (2% of its depth), and for one in ten by over 0.04 eV (9%). Its effect on the mass differed by under 4% of the mass for nine in ten.", "HSE06, a screened hybrid": {"k_mesh": "2×2×2, shifted off Γ", "spin": "It was run without spin.", "outcome": "Each dopant gives 1 free electron to the host's conduction band, or 1.0×10²¹ cm⁻³.", "undoped_gap_eV": 3.136, "gap_change_eV": -0.051, "conduction_edge": {"shift_eV": -0.093, "weight_kept_percent": 99, "on_the_dopant_percent": 7.2}, "valence_edge": {"shift_eV": -0.041, "weight_kept_percent": 99, "on_the_dopant_percent": 0.8}, "free_electrons": {"with_the_dopant": {"fermi_level_above_the_conduction_edge_eV": 0.336, "fermi_level_above_the_valence_edge_eV": 3.42, "optical_mass_in_electron_masses": 0.415, "unscreened_plasma_energy_eV": 1.83}, "undoped_in_a_uniform_background": {"gap_change_eV": -0.034, "fermi_level_above_the_conduction_edge_eV": 0.334, "optical_mass_in_electron_masses": 0.415, "unscreened_plasma_energy_eV": 1.83}, "undoped_with_rigid_bands": {"fermi_level_above_the_conduction_edge_eV": 0.329, "optical_mass_in_electron_masses": 0.42, "optical_mass_by_axis": {"across c": 0.363, "along c": 0.612}, "unscreened_plasma_energy_eV": 1.82, "states_at_the_fermi_level_per_eV_cm3": 6.5e+21}}, "band_at_the_fermi_surface": {"slope_over_the_undoped_band's": 1.01, "at_each_pair_of_k_points": [1.02, 1.01], "with_only_the_seven_nearest_put_down_to_the_array": 1.01, "with_the_array's_own_slowing": 1.01, "weight_kept_percent": 99, "on_the_dopant_percent": 7.1, "mostly_in_its_shell": "d", "on_the_replaced_atom_when_undoped_percent": 1.5}}, "r²SCAN, a meta-GGA": {"k_mesh": "5×5×5, through Γ", "spin": "It was run without spin.", "outcome": "Each dopant gives 1 free electron to the host's conduction band, or 1.0×10²¹ cm⁻³.", "undoped_gap_eV": 2.605, "gap_change_eV": -0.027, "conduction_edge": {"shift_eV": -0.068, "weight_kept_percent": 99, "on_the_dopant_percent": 7.6}, "valence_edge": {"shift_eV": -0.041, "weight_kept_percent": 99, "on_the_dopant_percent": 0.7}, "free_electrons": {"with_the_dopant": {"fermi_level_above_the_conduction_edge_eV": 0.335, "fermi_level_above_the_valence_edge_eV": 2.913, "optical_mass_in_electron_masses": 0.43, "unscreened_plasma_energy_eV": 1.8}, "undoped_in_a_uniform_background": {"gap_change_eV": -0.009, "fermi_level_above_the_conduction_edge_eV": 0.332, "optical_mass_in_electron_masses": 0.428, "unscreened_plasma_energy_eV": 1.8}, "undoped_with_rigid_bands": {"fermi_level_above_the_conduction_edge_eV": 0.331, "optical_mass_in_electron_masses": 0.428, "optical_mass_by_axis": {"across c": 0.373, "along c": 0.609}, "unscreened_plasma_energy_eV": 1.8, "states_at_the_fermi_level_per_eV_cm3": 6.6e+21}, "rigid_bands'_change_with_spin_orbit_coupling": {"fermi_level's_depth_eV": 0.0, "optical_mass_percent": 0}}, "band_at_the_fermi_surface": {"slope_over_the_undoped_band's": 1.0, "at_each_pair_of_k_points": [1.0, 0.99], "with_only_the_seven_nearest_put_down_to_the_array": 0.99, "with_the_array's_own_slowing": 1.0, "weight_kept_percent": 99, "on_the_dopant_percent": 7.6, "mostly_in_its_shell": "d", "on_the_replaced_atom_when_undoped_percent": 1.5}}, "TASK, a meta-GGA made for band gaps": {"k_mesh": "5×5×5, through Γ", "spin": "It was run without spin.", "outcome": "Each dopant gives 1 free electron to the host's conduction band, or 1.0×10²¹ cm⁻³.", "undoped_gap_eV": 2.954, "gap_change_eV": -0.044, "conduction_edge": {"shift_eV": -0.086, "weight_kept_percent": 99, "on_the_dopant_percent": 7.3}, "valence_edge": {"shift_eV": -0.042, "weight_kept_percent": 99, "on_the_dopant_percent": 0.7}, "free_electrons": {"with_the_dopant": {"fermi_level_above_the_conduction_edge_eV": 0.38, "fermi_level_above_the_valence_edge_eV": 3.291, "optical_mass_in_electron_masses": 0.419, "unscreened_plasma_energy_eV": 1.82}, "undoped_in_a_uniform_background": {"gap_change_eV": -0.026, "fermi_level_above_the_conduction_edge_eV": 0.382, "optical_mass_in_electron_masses": 0.416, "unscreened_plasma_energy_eV": 1.83}, "undoped_with_rigid_bands": {"fermi_level_above_the_conduction_edge_eV": 0.38, "optical_mass_in_electron_masses": 0.415, "optical_mass_by_axis": {"across c": 0.37, "along c": 0.55}, "unscreened_plasma_energy_eV": 1.83, "states_at_the_fermi_level_per_eV_cm3": 6.1e+21}}, "band_at_the_fermi_surface": {"slope_over_the_undoped_band's": 0.99, "at_each_pair_of_k_points": [0.99, 0.99], "with_only_the_seven_nearest_put_down_to_the_array": 0.99, "with_the_array's_own_slowing": 1.0, "weight_kept_percent": 95, "on_the_dopant_percent": 7.5, "mostly_in_its_shell": "d", "on_the_replaced_atom_when_undoped_percent": 1.5}}, "LAK, a meta-GGA made for gaps and bonding": {"k_mesh": "5×5×5, through Γ", "spin": "It was run without spin.", "outcome": "Each dopant gives 1 free electron to the host's conduction band, or 1.0×10²¹ cm⁻³.", "undoped_gap_eV": 3.008, "gap_change_eV": -0.047, "conduction_edge": {"shift_eV": -0.087, "weight_kept_percent": 99, "on_the_dopant_percent": 7.8}, "valence_edge": {"shift_eV": -0.04, "weight_kept_percent": 99, "on_the_dopant_percent": 0.8}, "free_electrons": {"with_the_dopant": {"fermi_level_above_the_conduction_edge_eV": 0.33, "fermi_level_above_the_valence_edge_eV": 3.29, "optical_mass_in_electron_masses": 0.442, "unscreened_plasma_energy_eV": 1.77}, "undoped_in_a_uniform_background": {"gap_change_eV": -0.025, "fermi_level_above_the_conduction_edge_eV": 0.326, "optical_mass_in_electron_masses": 0.44, "unscreened_plasma_energy_eV": 1.78}, "undoped_with_rigid_bands": {"fermi_level_above_the_conduction_edge_eV": 0.324, "optical_mass_in_electron_masses": 0.442, "optical_mass_by_axis": {"across c": 0.386, "along c": 0.622}, "unscreened_plasma_energy_eV": 1.77, "states_at_the_fermi_level_per_eV_cm3": 6.7e+21}}, "band_at_the_fermi_surface": {"slope_over_the_undoped_band's": 1.0, "at_each_pair_of_k_points": [1.01, 1.0], "with_only_the_seven_nearest_put_down_to_the_array": 1.0, "with_the_array's_own_slowing": 1.0, "weight_kept_percent": 98, "on_the_dopant_percent": 8.0, "mostly_in_its_shell": "d", "on_the_replaced_atom_when_undoped_percent": 1.6}}}, "repeat_in_a_second_code": {"method": "This case was drawn to be run in PBEsol in both VASP and Quantum ESPRESSO 7.5 (PseudoDojo's norm-conserving potentials, at 90 Ry), on the same structure and k-points. That tests the programs and potentials, and not the functional or our unfolding, since both take VASP's weights. Nor are these strains predictions, as the atoms aren't at rest in PBEsol.", "gap_change_eV": {"VASP": -0.019, "Quantum ESPRESSO": -0.019}, "conduction_band's_slope_over_the_undoped_one's": {"VASP": 0.997, "Quantum ESPRESSO": 0.997, "difference_percent": 0}, "scattering_potential_for_electrons_eV_ang3": {"difference_percent": 0}, "linear_strain_over_the_dopants'_density_ang3": {"VASP": 3.02, "Quantum ESPRESSO": 3.0, "difference_percent": -1}}, "run_times": ["PBEsol bands of the doped cell in Quantum ESPRESSO (96 atoms): 1,352 s on 32 vCPUs (AMD EPYC).", "PBEsol bands of the undoped cell in Quantum ESPRESSO (96 atoms): 861 s on 32 vCPUs (AMD EPYC)."]}